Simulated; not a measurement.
{"material": "amorphous ZrO₂ on monolayer WSe₂", "family": "amorphous insulators on monolayer channels", "design": {"channel": "WSe2", "host": "Zr", "guest": null, "share": 0.2, "nitrogen": 0}, "what": "one periodic stack of amorphous ZrO₂ and monolayer WSe₂, with two interfaces", "formula": "W12Zr39H8O82Se24", "method": "A stack is periodic, with one perfect trigonal prismatic sheet of 12 formula units between the two faces of a film of the insulator. The film was melted and quenched alone by the learned potential PET-MAD, with every mass set to 25 u, and four hydrogens on each face, which extra anions balance (two H₂O in an oxide). Restraints kept it within 21 Å, the anions apart, and each hydrogen on an anion near its face. That potential, with D3's dispersion, laid the sheet on the film and set the stack's height. Then r²SCAN+rVV10 relaxed its atoms for up to about eight steps at Γ, and r²SCAN at one other k-point lined up the sheet and the film's middle by the potentials at their atoms. The insulator's edges are medians over 6 cells of the glass alone, which PET-MAD quenched and r²SCAN relaxed. They are from PBE0 with 1/ε∞ of exact exchange, in one snapshot of PET-MAD's zero-point and 300 K vibrations. The sheet is cut from the 2H crystal, as r²SCAN+rVV10 relaxes that. Its edges are the free sheet's in HSE06, each moved as spin–orbit coupling moves r²SCAN's. The code is our DFT code, but for the crystal, the spin–orbit shifts and the glass's ε∞, which are VASP's.", "check_against_measurements": {"summary": "This method failed its check, against 20 barriers for holes by photoemission on MoS₂ and WS₂ of one or more layers. A change of insulator was 1.31 eV off (root mean square), where 0.5 was allowed and predicting no change gives 1.28. The values were 1.0 eV off, and the worst, one each of TiO₂ and ZnO, 2.5 eV. Three changes of channel on silica were 0.95 eV off, against 0.57. Six conduction edges by internal photoemission were from 0.4 eV too low to 1.4 eV too high. These figures are from before hydrogen was tethered to the anions in the melt. The channel's gap, which the barrier for electrons subtracts, is unchecked, as are the density, the permittivity and the bonds.", "properties": {}}, "caveats": ["The barriers rest on the dipoles of the film's faces, which the potential and the assumed amount of hydrogen set, and the standard errors leave that out. The potential feels no long-range field, and nothing keeps a film unpolarised. So a stack's barriers are for the film's middle, between faces whose own can differ by 2 eV. An insulator that is grown on a sheet may meet it quite differently, and its screening of the sheet's gap isn't included.", "A stack has a gap if r²SCAN gives it over 0.3 eV at its one k-point. The others are averaged in, and the mean is unsound if they are the majority.", "By our own rule, a cell is partly crystallised if its cations' strongest Bragg peak is over half a perfect crystal's. Glassy ones have 0.15 to 0.4 of it, and some lie between.", "The hybrid's gaps of these glasses can miss those of real films by about 2 eV either way. Silica's is 9.9 eV against a measured 8.9 (Afanas'ev and Stesmans, 2000).", "The quick quench leaves defects in some films, such as molecules of water, or silicon with under four anions."], "this_stack": {"electron_barrier_ev": 1.06, "hole_barrier_ev": 2.625, "r2scan_gap_at_one_k_point_ev": 2.223}, "mean_of_all_stacks": {"electron_barrier_ev": 1.111, "hole_barrier_ev": 2.574, "percent_with_a_gap": 100.0}, "partly_crystallised": false, "strongest_bragg_peak_of_the_cations": 0.27, "closest_pair_across_without_hydrogen": {"atoms": "Se–O", "angstrom": 2.76}, "hydrogens_on_no_anion": 0, "quench_ps": 14.4, "structure_from_learned_potential": {"lattice_angstrom": [[11.424, 0.0, 0.0], [-5.712, 9.894, 0.0], [0.0, 0.0, 22.923]], "sites_fractional": [["W", 0.1674, 0.6405, 0.0633], ["Se", 0.8336, 0.3061, 0.993], ["Se", 0.8335, 0.307, 0.1362], ["W", 0.3331, 0.9741, 0.0645], ["Se", 0.9989, 0.64, 0.9913], ["Se", 0.999, 0.6376, 0.1351], ["W", 0.1662, 0.1406, 0.0648], ["Se", 0.8335, 0.8084, 0.9919], ["Se", 0.8334, 0.8073, 0.1372], ["W", 0.3327, 0.4744, 0.0644], ["Se", 0.9997, 0.14, 0.9922], ["Se", 0.9995, 0.1405, 0.1376], ["W", 0.499, 0.8074, 0.0643], ["Se", 0.1663, 0.4732, 0.9912], ["Se", 0.1666, 0.4747, 0.1367], ["W", 0.4987, 0.3078, 0.0647], ["Se", 0.1667, 0.9743, 0.9916], ["Se", 0.1662, 0.9734, 0.1373], ["W", 0.6655, 0.6422, 0.0642], ["Se", 0.3325, 0.3073, 0.992], ["Se", 0.3326, 0.3079, 0.1373], ["W", 0.8327, 0.9739, 0.0649], ["Se", 0.4989, 0.6412, 0.9914], ["Se", 0.4991, 0.6409, 0.1372], ["W", 0.6656, 0.14, 0.0647], ["Se", 0.3337, 0.8087, 0.991], ["Se", 0.332, 0.8067, 0.1365], ["W", 0.8317, 0.4729, 0.0638], ["Se", 0.4999, 0.1415, 0.9924], ["Se", 0.4997, 0.1416, 0.1373], ["W", 0.9999, 0.8075, 0.0644], ["Se", 0.6653, 0.4752, 0.9923], ["Se", 0.6658, 0.4753, 0.1359], ["W", 0.0011, 0.307, 0.0646], ["Se", 0.6666, 0.9743, 0.992], ["Se", 0.6657, 0.9738, 0.1374], ["O", 0.8236, 0.5552, 0.3517], ["O", 0.2217, 0.3409, 0.7553], ["O", 0.1135, 0.031, 0.4554], ["Zr", 0.3394, 0.4363, 0.6788], ["Zr", 0.2426, 0.6847, 0.7556], ["Zr", 0.5876, 0.7872, 0.4308], ["Zr", 0.9406, 0.5608, 0.2812], ["O", 0.7742, 0.4227, 0.2413], ["O", 0.7061, 0.7532, 0.4973], ["Zr", 0.3442, 0.986, 0.8052], ["O", 0.2443, 0.5537, 0.6903], ["O", 0.779, 0.2418, 0.4601], ["O", 0.9525, 0.4079, 0.6247], ["Zr", 0.807, 0.6445, 0.5139], ["O", 0.0068, 0.1409, 0.7986], ["Zr", 0.6822, 0.6417, 0.6821], ["O", 0.102, 0.4818, 0.4092], ["O", 0.6669, 0.6022, 0.5934], ["O", 0.5945, 0.987, 0.4165], ["O", 0.3356, 0.4714, 0.3822], ["Zr", 0.0583, 0.342, 0.7906], ["O", 0.4109, 0.3958, 0.5978], ["Zr", 0.0278, 0.9509, 0.6181], ["Zr", 0.5791, 0.8761, 0.6668], ["O", 0.4398, 0.0166, 0.5014], ["O", 0.1037, 0.2499, 0.3145], ["O", 0.78, 0.0182, 0.4851], ["Zr", 0.8278, 0.7439, 0.3599], ["O", 0.8892, 0.7842, 0.6662], ["O", 0.5399, 0.1369, 0.2982], ["Zr", 0.5827, 0.3659, 0.5705], ["O", 0.399, 0.2423, 0.5067], ["O", 0.8221, 0.5102, 0.5679], ["Zr", 0.241, 0.5104, 0.4751], ["O", 0.2411, 0.0858, 0.2929], ["O", 0.2396, 0.0798, 0.8143], ["Zr", 0.4892, 0.9533, 0.3353], ["O", 0.6887, 0.2927, 0.7507], ["O", 0.4969, 0.6429, 0.6555], ["Zr", 0.6978, 0.2017, 0.8252], ["Zr", 0.7564, 0.3802, 0.4017], ["Zr", 0.9089, 0.9474, 0.4774], ["O", 0.1621, 0.7998, 0.7866], ["O", 0.3407, 0.9925, 0.379], ["Zr", 0.3389, 0.8191, 0.5267], ["Zr", 0.1149, 0.1111, 0.3638], ["Zr", 0.8287, 0.9949, 0.7551], ["O", 0.2177, 0.7774, 0.6013], ["O", 0.0196, 0.7483, 0.2515], ["O", 0.9089, 0.3012, 0.8547], ["O", 0.387, 0.835, 0.6993], ["O", 0.3306, 0.853, 0.281], ["Zr", 0.1604, 0.4365, 0.3311], ["O", 0.4524, 0.5836, 0.4789], ["Zr", 0.5417, 0.6753, 0.5617], ["Zr", 0.0025, 0.7617, 0.7309], ["O", 0.9092, 0.7526, 0.4402], ["Zr", 0.3003, 0.0487, 0.4582], ["O", 0.5081, 0.0942, 0.8506], ["O", 0.8199, 0.5859, 0.7359], ["O", 0.4994, 0.7654, 0.3507], ["O", 0.1836, 0.8393, 0.4831], ["O", 0.4698, 0.4017, 0.2926], ["Zr", 0.1768, 0.8811, 0.3005], ["Zr", 0.8002, 0.1186, 0.3962], ["O", 0.8248, 0.1826, 0.5718], ["O", 0.4215, 0.073, 0.7285], ["O", 0.7042, 0.0334, 0.3126], ["O", 0.9548, 0.8927, 0.7814], ["Zr", 0.8501, 0.437, 0.6983], ["O", 0.3846, 0.8189, 0.8196], ["O", 0.6994, 0.7031, 0.283], ["O", 0.0845, 0.5021, 0.5283], ["Zr", 0.4953, 0.5808, 0.3174], ["O", 0.4998, 0.9607, 0.6024], ["O", 0.5232, 0.4656, 0.7188], ["O", 0.891, 0.518, 0.4634], ["Zr", 0.344, 0.9836, 0.6448], ["O", 0.1649, 0.5345, 0.8118], ["O", 0.0562, 0.6199, 0.6984], ["O", 0.6802, 0.4036, 0.6548], ["O", 0.0649, 0.4932, 0.2763], ["O", 0.3116, 0.2325, 0.6924], ["Zr", 0.9482, 0.204, 0.6357], ["Zr", 0.4459, 0.4023, 0.4412], ["O", 0.6552, 0.2515, 0.5439], ["O", 0.7216, 0.3502, 0.8806], ["O", 0.0099, 0.9109, 0.3404], ["O", 0.2408, 0.3354, 0.489], ["O", 0.3261, 0.6267, 0.5646], ["O", 0.9378, 0.8385, 0.5476], ["O", 0.6117, 0.6135, 0.3895], ["O", 0.4717, 0.1854, 0.6273], ["Zr", 0.0875, 0.6658, 0.435], ["Zr", 0.8696, 0.3768, 0.5361], ["Zr", 0.2391, 0.2358, 0.5616], ["O", 0.5253, 0.8354, 0.51], ["Zr", 0.5147, 0.2788, 0.7054], ["Zr", 0.4323, 0.2206, 0.3216], ["O", 0.7212, 0.0385, 0.8075], ["O", 0.3255, 0.5668, 0.2737], ["O", 0.998, 0.0714, 0.6859], ["Zr", 0.6411, 0.0602, 0.522], ["O", 0.8284, 0.2934, 0.3521], ["O", 0.6851, 0.8052, 0.727], ["O", 0.3113, 0.2139, 0.3954], ["O", 0.0945, 0.711, 0.3544], ["O", 0.0203, 0.1037, 0.5711], ["O", 0.759, 0.0547, 0.6845], ["O", 0.9756, 0.127, 0.4131], ["O", 0.5596, 0.3188, 0.3952], ["O", 0.6681, 0.8543, 0.5995], ["O", 0.151, 0.9362, 0.6878], ["O", 0.222, 0.0452, 0.5845], ["O", 0.1608, 0.3368, 0.6226], ["Zr", 0.1583, 0.1319, 0.7501], ["O", 0.7817, 0.8827, 0.3966], ["O", 0.2876, 0.7032, 0.4519], ["Zr", 0.155, 0.5756, 0.6174], ["O", 0.6223, 0.4733, 0.4916], ["O", 0.938, 0.3152, 0.7242], ["H", 0.7157, 0.33, 0.2527], ["H", 0.7296, 0.1106, 0.2877], ["H", 0.7309, 0.7372, 0.2441], ["H", 0.3181, 0.6466, 0.2663], ["H", 0.9869, 0.9125, 0.8211], ["H", 0.9176, 0.3716, 0.8807], ["H", 0.4796, 0.8495, 0.8242], ["H", 0.6427, 0.3504, 0.8948]]}, "structure_after_r2scan": {"lattice_angstrom": [[11.424, 0.0, 0.0], [-5.712, 9.894, 0.0], [0.0, 0.0, 22.923]], "sites_fractional": [["W", 0.1241, 0.547, 0.0696], ["Se", 0.7895, 0.2131, 0.9965], ["Se", 0.7894, 0.2133, 0.1421], ["W", 0.2907, 0.8804, 0.0693], ["Se", 0.957, 0.5469, 0.9969], ["Se", 0.9563, 0.5461, 0.1419], ["W", 0.1236, 0.0477, 0.0693], ["Se", 0.792, 0.7145, 0.9961], ["Se", 0.7892, 0.713, 0.1407], ["W", 0.2903, 0.3803, 0.0691], ["Se", 0.957, 0.0478, 0.9961], ["Se", 0.9567, 0.0472, 0.1424], ["W", 0.4567, 0.7138, 0.0689], ["Se", 0.1237, 0.3806, 0.9966], ["Se", 0.124, 0.3801, 0.1425], ["W", 0.4553, 0.213, 0.068], ["Se", 0.1239, 0.8806, 0.9966], ["Se", 0.1256, 0.882, 0.1428], ["W", 0.6228, 0.5463, 0.0677], ["Se", 0.2886, 0.2134, 0.9956], ["Se", 0.2906, 0.2143, 0.142], ["W", 0.7903, 0.8812, 0.0688], ["Se", 0.4559, 0.547, 0.9956], ["Se", 0.4582, 0.5473, 0.1415], ["W", 0.623, 0.0467, 0.069], ["Se", 0.2895, 0.7133, 0.9962], ["Se", 0.2907, 0.7139, 0.1422], ["W", 0.7888, 0.3795, 0.0692], ["Se", 0.4561, 0.0458, 0.9957], ["Se", 0.4569, 0.0482, 0.1418], ["W", 0.9582, 0.7143, 0.0697], ["Se", 0.6235, 0.3789, 0.9952], ["Se", 0.6199, 0.3794, 0.1404], ["W", 0.9567, 0.2138, 0.0693], ["Se", 0.6233, 0.8805, 0.9959], ["Se", 0.6233, 0.8803, 0.1421], ["O", 0.8206, 0.5618, 0.3546], ["O", 0.2299, 0.3773, 0.7539], ["O", 0.1212, 0.0442, 0.4463], ["Zr", 0.3537, 0.4749, 0.6787], ["Zr", 0.2651, 0.7285, 0.756], ["Zr", 0.5973, 0.8063, 0.4253], ["Zr", 0.9082, 0.5267, 0.2831], ["O", 0.7521, 0.3856, 0.242], ["O", 0.7171, 0.7741, 0.4929], ["Zr", 0.3702, 0.0352, 0.8067], ["O", 0.2678, 0.5969, 0.6906], ["O", 0.7833, 0.2606, 0.4615], ["O", 0.9603, 0.4222, 0.6318], ["Zr", 0.8226, 0.6704, 0.513], ["O", 0.0196, 0.1788, 0.7957], ["Zr", 0.6991, 0.6663, 0.6786], ["O", 0.1107, 0.5042, 0.4117], ["O", 0.6861, 0.6385, 0.5887], ["O", 0.6041, 0.0032, 0.4099], ["O", 0.3408, 0.4929, 0.3831], ["Zr", 0.0777, 0.3851, 0.8018], ["O", 0.4333, 0.4345, 0.5977], ["Zr", 0.0456, 0.9761, 0.6135], ["Zr", 0.5982, 0.9072, 0.6649], ["O", 0.4592, 0.044, 0.4996], ["O", 0.1144, 0.2729, 0.3134], ["O", 0.7875, 0.0342, 0.4784], ["Zr", 0.8395, 0.7539, 0.3508], ["O", 0.9049, 0.8109, 0.6622], ["O", 0.5429, 0.1518, 0.291], ["Zr", 0.6008, 0.3955, 0.5696], ["O", 0.4163, 0.2722, 0.5065], ["O", 0.8385, 0.537, 0.5707], ["Zr", 0.2522, 0.5327, 0.477], ["O", 0.2442, 0.0911, 0.2929], ["O", 0.2613, 0.1267, 0.8122], ["Zr", 0.4927, 0.9724, 0.3311], ["O", 0.6888, 0.3242, 0.7452], ["O", 0.5221, 0.6851, 0.6515], ["Zr", 0.738, 0.2538, 0.819], ["Zr", 0.7559, 0.4012, 0.4101], ["Zr", 0.916, 0.9601, 0.4659], ["O", 0.1847, 0.8444, 0.7835], ["O", 0.3765, 0.0355, 0.3813], ["Zr", 0.3518, 0.8463, 0.5258], ["Zr", 0.1245, 0.1288, 0.359], ["Zr", 0.8456, 0.0288, 0.7537], ["O", 0.2315, 0.8013, 0.601], ["O", 0.967, 0.7227, 0.2632], ["O", 0.9339, 0.32, 0.8691], ["O", 0.4138, 0.8741, 0.6997], ["O", 0.3238, 0.8717, 0.2797], ["Zr", 0.1673, 0.4572, 0.3329], ["O", 0.4642, 0.6044, 0.4789], ["Zr", 0.5576, 0.7097, 0.5579], ["Zr", 0.0209, 0.7964, 0.7291], ["O", 0.9146, 0.7689, 0.4357], ["Zr", 0.3173, 0.077, 0.4576], ["O", 0.5449, 0.1548, 0.8431], ["O", 0.835, 0.623, 0.7367], ["O", 0.504, 0.7818, 0.3462], ["O", 0.1997, 0.8668, 0.4827], ["O", 0.4688, 0.412, 0.2935], ["Zr", 0.155, 0.8785, 0.2905], ["Zr", 0.8049, 0.1436, 0.3939], ["O", 0.8497, 0.2057, 0.566], ["O", 0.4261, 0.1062, 0.7262], ["O", 0.7144, 0.0633, 0.3103], ["O", 0.9786, 0.933, 0.7795], ["Zr", 0.8594, 0.4715, 0.6996], ["O", 0.4063, 0.8674, 0.8204], ["O", 0.6984, 0.7116, 0.2799], ["O", 0.0946, 0.5184, 0.5322], ["Zr", 0.4989, 0.5946, 0.3146], ["O", 0.5102, 0.9873, 0.6004], ["O", 0.5294, 0.5011, 0.7206], ["O", 0.9063, 0.5422, 0.4667], ["Zr", 0.361, 0.0151, 0.6435], ["O", 0.1976, 0.5799, 0.8131], ["O", 0.0704, 0.6516, 0.6988], ["O", 0.6853, 0.4529, 0.6561], ["O", 0.071, 0.5152, 0.279], ["O", 0.3158, 0.2667, 0.6866], ["Zr", 0.9693, 0.2269, 0.6306], ["Zr", 0.4576, 0.4271, 0.4381], ["O", 0.6736, 0.2761, 0.5507], ["O", 0.7813, 0.4215, 0.8676], ["O", 0.0115, 0.9288, 0.3334], ["O", 0.2514, 0.3577, 0.4912], ["O", 0.3396, 0.6545, 0.5634], ["O", 0.9527, 0.8695, 0.5423], ["O", 0.6113, 0.6227, 0.3871], ["O", 0.4845, 0.2199, 0.6266], ["Zr", 0.1004, 0.6909, 0.4351], ["Zr", 0.8821, 0.3993, 0.5384], ["Zr", 0.265, 0.2695, 0.5643], ["O", 0.535, 0.8578, 0.5047], ["Zr", 0.5204, 0.3143, 0.7039], ["Zr", 0.4357, 0.2303, 0.3211], ["O", 0.7379, 0.0762, 0.8038], ["O", 0.3266, 0.5775, 0.2725], ["O", 0.0137, 0.0975, 0.6844], ["Zr", 0.6577, 0.0758, 0.5243], ["O", 0.8356, 0.3295, 0.3532], ["O", 0.708, 0.8401, 0.7226], ["O", 0.3175, 0.2377, 0.3945], ["O", 0.1104, 0.7492, 0.3574], ["O", 0.0487, 0.14, 0.5735], ["O", 0.7833, 0.0945, 0.6823], ["O", 0.9752, 0.1365, 0.4058], ["O", 0.5622, 0.3342, 0.3942], ["O", 0.6816, 0.9031, 0.591], ["O", 0.1656, 0.9596, 0.6814], ["O", 0.2409, 0.0713, 0.5798], ["O", 0.1786, 0.3781, 0.6223], ["Zr", 0.1713, 0.1715, 0.7493], ["O", 0.7861, 0.8879, 0.3893], ["O", 0.297, 0.7246, 0.4525], ["Zr", 0.1675, 0.6, 0.6183], ["O", 0.6453, 0.4928, 0.4871], ["O", 0.9318, 0.3713, 0.7514], ["H", 0.6783, 0.2978, 0.2551], ["H", 0.741, 0.1351, 0.2821], ["H", 0.731, 0.71, 0.241], ["H", 0.3161, 0.6539, 0.2618], ["H", 0.0083, 0.9485, 0.8197], ["H", 0.9288, 0.3885, 0.8921], ["H", 0.5022, 0.8998, 0.8239], ["H", 0.7161, 0.4512, 0.8701]]}, "definitions": "The barrier for holes is the channel's valence edge less the insulator's, and that for electrons is the insulator's conduction edge less the channel's. By our own rule, the glass's valence edge passes over one filled level for every 20 anions, which in oxides usually puts it 0.2 to 0.7 eV under the highest, and with nitrogen can put it further. Its conduction edge passes over up to as many empty levels that are spread over fewer than ten atoms.", "run_times": ["r²SCAN and HSE06 on the channel in our DFT code, 2 runs (3 to 12 atoms): 24 to 45 s each on 16 vCPUs (AMD EPYC, Intel Xeon).", "melt, quench and vibrations of the glass with PET-MAD, 6 runs (99 atoms): 888 to 1,535 s each on 4 vCPUs (AMD EPYC, Intel Xeon).", "r²SCAN relaxation of the glass in our DFT code, 6 runs (99 atoms): 70 to 394 s each on 16 vCPUs (AMD EPYC, Intel Xeon).", "levels of the glass in our DFT code, once with HSE06 and twice with dielectric-dependent PBE0, 6 runs (99 atoms): 195 to 486 s each on 16 vCPUs (AMD EPYC, Intel Xeon).", "melt and quench of the film with PET-MAD, 16 runs (129 atoms): 1,413 to 2,103 s each on 4 vCPUs (AMD EPYC).", "relaxation of the sheet on the film with PET-MAD and D3, 16 runs (165 atoms): 220 to 717 s each on 4 vCPUs (AMD EPYC, Intel Xeon).", "r²SCAN+rVV10 relaxation of the stack in our DFT code, 16 runs (165 atoms): 67 to 213 s each on 16 vCPUs (AMD EPYC, Intel Xeon)."]}